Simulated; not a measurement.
{"formula": "Na2SO4", "space_group": "Fddd", "property": "relaxed structure and ground state", "method": {"name": "PBEsol", "program": "dft", "in_general": "The crystal is relaxed with density functional theory in a plane-wave PAW code, using PBEsol, a GGA functional, with spin. DFT starts from a learned potential's guess (PET-MAD or PET-OMat) where that lies near the starting structure, and from the starting structure too where the guess goes far. A few collinear magnetic orders are tried wherever a moment survives, and the relaxation keeps the starting symmetry unless such an order lowers it. All this is at 0 K, for perfectly ordered crystals, without zero-point energy, spin–orbit coupling, a Hubbard U or long-range dispersion forces."}, "structure": {"origin_choice": 2, "cell": {"a": 5.879, "b": 9.804, "c": 12.322}, "sites": [["Na", "16f", 0.125, 0.4396, 0.125], ["S", "8a", 0.125, 0.125, 0.125], ["O", "32h", 0.0215, 0.2851, 0.4434]], "relaxed_in": "PBEsol", "starting_structure": "a measured one from the Crystallography Open Database", "before_relaxation": {"space_group": "Fddd", "origin_choice": 2, "cell": {"a": 5.868, "b": 9.829, "c": 12.302}, "sites": [["Na", "16f", 0.125, 0.4416, 0.125], ["S", "8a", 0.125, 0.125, 0.125], ["O", "32h", 0.0207, 0.2862, 0.4428]]}}, "values": {"volume_Å3_per_atom": 12.68, "density_g_per_cm3": 2.66, "formation_energy_eV_per_atom": -1.884, "band_gap_eV": 5.09, "least_direct_gap_eV": 5.11, "magnetic_order": "none"}, "measured": ["Measured at an unlisted temperature: a = 5.868 Å, b = 9.829 Å and c = 12.302 Å (Hawthorne and Ferguson, The Canadian Mineralogist 13, 181, 1975; COD 9004092). The relaxed volume is 0.1% larger. In the measured cell, the relaxed fractional coordinates put every atom within 0.02 Å of its measured place."], "notes_on_the_results": {"notes": ["Relaxed Na₂SO₄: space group Fddd, 14 atoms in the primitive cell, 12.68 Å³ per atom, 2.66 g/cm³", "Neighbours: Na has 6 O (2 at 2.33, 2 at 2.43 and 2 at 2.51 Å). S has 4 O at 1.49 Å. O has 1 S at 1.49 Å and 3 Na (1 at 2.33, 1 at 2.43 and 1 at 2.51 Å). The shortest Na–Na distance is 3.20 Å.", "Formation energy: −1.884 eV per atom, from bcc Na (space group Im-3m), orthorhombic S₈ (space group Fddd) and O₂ molecules.", "Magnetism: no moments survive from a start with parallel spins.", "Band gap (PBEsol): 5.09 eV, indirect, from a point near k = (0, 0.38, 0) to Γ. At their nearest, the two edges' k-points lie 0.24 Å⁻¹ apart. The least direct gap is 5.11 eV, at Γ. Here k is in the reciprocal axes of the conventional cell."]}, "run_times": {"this_calculation": ["PBEsol single point, 2 runs (14 atoms): 3 s (245 k-points) and 5 s (63 k-points, spin-polarised) on 4 vCPUs (AMD EPYC).", "PBEsol relaxation (14 atoms, 63 k-points, 5 steps): 7 s on 4 vCPUs (AMD EPYC).", "PBEsol single point with band energies, 2 runs (14 atoms, 63 k-points): 2 s (bands at 18 k-points) and 5 s (bands at 89 k-points) on 4 vCPUs (AMD EPYC).", "Together these used 88 vCPU-seconds."]}}